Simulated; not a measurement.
{"formula": "DyPaS4", "space_group": "P2/m", "property": "relaxed structure and formation energy", "method": {"name": "r²SCAN+rVV10", "program": "Our DFT code, and our DFT code for spin–orbit coupling", "known_error": "On compounds of Pa to Cm in our tests, with or without rVV10, it missed over 50 measured formation enthalpies by 0.07 to 0.08 eV per atom and 147 volumes by 2.2% on average. Its competing phases and elements may have used any of our builds. Put on one zero, their energies agreed within 0.13 meV per atom in nine of ten, but about one magnetic run in fifty ended in another state."}, "notes": ["A learned potential took the relaxation's first steps, and DFT finished it. No distortion of lower symmetry was looked for, except any that an order of spins or orbitals brings, so the crystal may be unstable against one.", "The values with spin–orbit coupling rest on a further run, with no atom moved. All the others leave it out. With Pa to Cm we haven't tested the coupling's effect on the formation energy against measurement, and it can differ much between functionals and between programs.", "The hull is built from a list of measured and predicted phases of these elements, in the same method. Most of those were relaxed by a learned potential and then loosely by DFT, which in a few left the potential's cell as it was.", "A label such as S1 counts that element's sites, in the structure's order.", "Our list of phases has no other structure of this formula, so none was compared.", "Few compounds of Pa have been made, so a missing competing phase is likelier than usual.", "Dy is calculated as trivalent, with its 4f electrons held in the core, so their moment and levels are left out. Its PAW file is pslibrary's, regenerated with an added f projector that was set by agreement with VASP.", "Protactinium has no stable isotope, so this crystal is radioactive.", "The gap in r²SCAN+rVV10 is typically 20 to 30% too narrow, by our tests.", "With spin–orbit coupling a gap in r²SCAN+rVV10 is usually too narrow, so it needn't be nearer the real one than the gap without."], "values": {"formation_energy_eV_per_atom": -1.993, "energy_above_hull_meV_per_atom": 58, "band_gap_eV": 1.64, "gap_is_direct": false, "least_direct_gap_eV": 1.7, "density_g_per_cm3": 5.43, "volume_Å3_per_atom": 26.62, "magnetic_order_without_4f_moments": "none", "formation_energy_with_spin_orbit_eV_per_atom": -2.004, "band_gap_with_spin_orbit_eV": 1.49, "least_direct_gap_with_spin_orbit_eV": 1.56, "dimensions_of_bonding": 2, "is_polar": false, "nearest_neighbours_Å": {"Pa–S": 2.6, "Dy–S": 2.73}, "neighbours": {"Dy": "6 S (4 at 2.73 and 2 at 2.75 Å) [DyS₆ octahedron, angles 82 to 98°]", "Pa": "6 S (2 at 2.60 and 4 at 2.68 Å) [PaS₆ octahedron, angles 82 to 98°]", "S1": "2 Pa at 2.68 Å and 1 Dy at 2.75 Å", "S2": "1 Pa at 2.60 Å and 2 Dy at 2.73 Å"}, "shortest_distances_of_other_pairs_Å": {"Dy–Pa": 4.0}, "lowest_mixture_of_other_formulas": [{"formula": "Pa2S5", "space_group": "C2/c", "share_of_atoms": 0.583, "formation_energy_eV_per_atom": -1.776, "structure_is_from": "Alexandria"}, {"formula": "Dy2S3", "space_group": "Pnma", "share_of_atoms": 0.417, "formation_energy_eV_per_atom": -2.436, "structure_is_from": "the Materials Project"}], "energy_above_that_mixture_meV_per_atom": 58}, "structure": {"cell": {"a": 6.131, "b": 4.058, "c": 6.885, "beta": 111.2}, "sites": [["Dy", "1a", 0, 0, 0], ["Pa", "1f", 0, 0.5, 0.5], ["S", "2m", 0.2418, 0, 0.7334], ["S", "2n", 0.2366, 0.5, 0.2535]], "relaxed_in": "r²SCAN+rVV10", "before_relaxation": {"source": "a calculated one from the Alexandria database", "space_group": "P2/m", "cell": {"a": 6.896, "b": 4.073, "c": 6.912, "beta": 108.44}, "sites": [["Dy", "1a", 0, 0, 0], ["Pa", "1f", 0, 0.5, 0.5], ["S", "2m", 0.212, 0, 0.7211], ["S", "2n", 0.2087, 0.5, 0.2442]]}}, "notes_on_the_results": {"notes": ["Through its 6 S, Dy shares edges with 2 Dy and 4 Pa. Through its 6 S, Pa shares edges with 4 Dy and 2 Pa.", "The strongest bonds, judged by their lengths, form layers, and the shortest contact between those is S–S at 3.74 Å.", "The formation energy is relative to hcp Dy (with weak ferromagnetic 5d moments in r²SCAN+rVV10; another order or stacking of that metal may lie slightly lower), tetragonal Pa and orthorhombic S₈.", "Formation energies here have false steps from one lanthanide to the next. The energy above the hull mostly cancels these steps. These calculations overstate the lanthanides' contraction. In our r²SCAN tests against measured cells, insulators' volumes were typically 2% too large with Pr or Nd and 1 to 2% too small with Dy to Tm, against 0.5% too large with Y, La or Lu.", "No moments survive from a start with parallel spins.", "The band gap is indirect, from the zone-boundary point k = (0, 0, 0.5) to the zone-boundary point k = (0.5, 0.5, 0). The least direct gap lies at the zone-boundary point k = (0, 0, 0.5). Here k is in the reciprocal axes of the conventional cell.", "The earlier builds can't add it with PAW files that hold 4f electrons in the core. The two runs' gaps are 1.48 eV with the coupling and 1.64 eV without it, and the gap that is given adds that change to the ground state's own."]}, "run_times": {"relaxation_and_ground_state": ["The learned potential PET-OMat, first guess at the structure, which DFT may not use (6 atoms): 7 s on 4 vCPUs (Intel Xeon).", "Our DFT code, r²SCAN+rVV10 single point (6 atoms, 54 k-points, spin-polarised): 19 s on 4 vCPUs (Intel Xeon).", "Our DFT code, r²SCAN+rVV10 relaxation, 2 runs (6 atoms, 54 k-points): 18 s (2 steps) and 29 s (8 steps) on 4 vCPUs (Intel Xeon).", "Our DFT code, r²SCAN+rVV10 relaxation (6 atoms, 240 k-points, 5 steps): 14 s on 16 vCPUs (Intel Xeon).", "Our DFT code, r²SCAN+rVV10 single point with band energies, 4 runs (6 atoms, 54 k-points): from 9 s (bands at 15 k-points) to 23 s (bands at 137 k-points) on 4 vCPUs (Intel Xeon), summing to 63 s.", "Our DFT code, r²SCAN+rVV10 single point with band energies (6 atoms, 36 k-points, bands at 12 k-points): 19 s on 4 vCPUs (Intel Xeon).", "Our DFT code, r²SCAN+rVV10+SOC single point with band energies (6 atoms, 36 k-points, bands at 12 k-points, with a search for the band edges over many further k-points): 87 s on 4 vCPUs (Intel Xeon).", "Together these used 20 vCPU-minutes."]}}